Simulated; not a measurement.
{"formula": "PbEu2I6", "space_group": "R-3m", "property": "orbital make-up of the electronic states", "method": {"name": "r²SCAN+rVV10, with Löwdin's projections of the states", "program": "our DFT code", "known_error": "In our tests on 61 crystals, our DFT code and VASP agreed within 0.05 eV on a centre and 1 point on a share nine times in ten, but another choice of orbitals often changes a share by 10 to 60% of itself, and typically moves a centre by 0.1 eV, or by 0.3 for an early metal's d and 0.7 for a metal's p."}, "notes": ["Our DFT code projects the states on free atoms' orbitals, made orthogonal by Löwdin's method, and our own script averages over energy, so counts and shares are approximate.", "A shell's centre is the mean energy of the middle 80% of its filled states, over all its element's atoms, and its marks are the means around their 10% and 90% points. Its count includes its share of the bonds, so a formally empty shell has one too.", "Energies are from the valence-band top, and states are counted down to −12 eV, or −17 for Pb 6s, Pb 6p, Eu 5d and I 5p. A shell may have gaps between its marks, so its centre is a mean and needn't be a level. Weight in a distant band can pull a mark far out, and the centre too.", "The shares of the highest filled and the lowest empty state are means over any states that are degenerate with them. Those within 0.3 eV can differ, since a flatter band nearby can outweigh that state.", "The rest of the states lies in shells that aren't named, such as most elements' outer s, or in no orbital, as between the atoms. Most metals' empty p shells aren't projected on, so their neighbours' counts and shares take in part of that weight.", "The d shell of Eu is wide enough to take in part of the neighbours' states, so its weight in the filled states can be too high.", "These states are calculated without spin–orbit coupling, which would split Eu 4f, I 5p and Pb 6p, and could mix or swap the make-up of the band edges.", "The remaining notes are on the crystal's structure and ground state.", "r²SCAN can make the volume of a compound of divalent Eu 5% too small.", "r²SCAN puts europium's filled 4f states too high, so the real gap may be much wider than r²SCAN's.", "With spin–orbit coupling a gap in r²SCAN+rVV10 is usually too narrow, so it needn't be nearer the real one than the gap without.", "r²SCAN+rVV10 can choose the wrong magnetic order, or give one to a crystal that really has none."], "caution": "The crystal's structure or ground state is in some doubt; see the notes after the results.", "structure": {"cell": {"a": 4.614, "c": 63.161}, "sites": [["Pb", "3a", 0, 0, 0], ["Eu", "6c", 0, 0, 0.4444], ["I", "6c", 0, 0, 0.0821], ["I", "6c", 0, 0, 0.1932], ["I", "6c", 0, 0, 0.304]], "relaxed_in": "r²SCAN+rVV10", "starting_structure": "a calculated one, made by putting other elements into a structure from the Materials Project or the Crystallography Open Database and relaxing it with the learned potential PET-OMat"}, "values": {"filled_shells": {"Pb 6s": {"electrons_per_atom": 2.0, "centre_eV": -9.03, "lower_mark_eV": -10.6, "upper_mark_eV": -3.6}, "Pb 6p": {"electrons_per_atom": 1.6, "centre_eV": null, "lower_mark_eV": null, "upper_mark_eV": -3.6}, "Eu 5d": {"electrons_per_atom": 1.3, "centre_eV": null, "lower_mark_eV": null, "upper_mark_eV": -3.3}, "Eu 4f": {"electrons_per_atom": 7.0, "centre_eV": -0.13, "lower_mark_eV": -0.2, "upper_mark_eV": -0.1}, "I 5p": {"electrons_per_atom": 5.3, "centre_eV": -3.75, "lower_mark_eV": -4.7, "upper_mark_eV": -2.9}}, "shares_within_0.3_eV_of_the_valence_band_top_percent": {"Eu 4f": 99, "I 5p": 1}, "shares_within_0.3_eV_of_the_conduction_band_bottom_percent": {"Pb 6p": 78, "I 5p": 8, "the rest": 14}, "shares_of_the_highest_filled_state_percent": {"Eu 4f": 95, "I 5p": 5}, "shares_of_the_lowest_empty_state_percent": {"Pb 6p": 80, "I 5p": 5, "the rest": 15}, "other_spins_edge_below_the_valence_band_top_eV": 2.37, "other_spins_edge_above_the_conduction_band_bottom_eV": 0.0, "top_and_bottom_have_opposite_spins": false}, "ground_state": {"method": "r²SCAN+rVV10", "program": "our DFT code", "energy_above_hull_meV_per_atom": 7, "magnetic_order": "ferromagnetic", "kind_of_order_is_decided_in_this_method": false}, "notes_on_the_results": {"notes": ["Part of Pb 6p lies far down, among the s bands, which pull its lower mark down to −13.1 eV, and can pull its centre too, which comes out at −5.25 eV, so neither is given as a value.", "Part of Eu 5d lies far down, among the s bands, which pull its lower mark down to −13.9 eV, and can pull its centre too, which comes out at −5.38 eV, so neither is given as a value.", "The remaining notes are on the crystal's structure and ground state.", "The magnetic order is undecided, since the lowest states are too close to rank with confidence."]}, "run_times": {"this_property": ["Our DFT code, r²SCAN+rVV10 single point with density of states (9 atoms, 8×8×8 k-mesh, 14×14×14 k-mesh for the density of states, spin-polarised): 2.1 min on 16 vCPUs (AMD EPYC)."]}}